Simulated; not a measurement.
{"formula": "Ti2AuZn3", "space_group": "Fmmm", "property": "plasma frequency and Fermi velocity", "method": {"name": "r²SCAN", "program": "The DFT code and BoltzTraP2 26.3.1", "known_error": "In our tests on 28 metals, its plasma frequencies missed the measured ones by 13% in the median and were mostly too high, most of all in the magnets Fe and FeSn, at 1.7 and 2.6 times the measured."}, "notes": ["BoltzTraP2 interpolated the bands from 700 irreducible k-points. The sums over the Fermi surface are at 300 K, without spin–orbit coupling. The plasma frequency is Drude's, unscreened. All electrons are taken to have one mean free path λ, which isn't calculated. Correlations that make electrons heavier are left out.", "These are the figures of the magnetic order that is given, and can change much with that order.", "The remaining notes are on the crystal's structure and ground state.", "r²SCAN can give a metal moments that are too large, or that the real one lacks, and can choose the wrong order."], "caution": "The crystal's structure or ground state is in some doubt; see the notes after the results.", "values": {"plasma_frequency_eV": 2.76, "rms_fermi_velocity_1e5_m_per_s": 3.27, "resistivity_times_mean_free_path_1e-16_ohm_m2": 22.2, "lowest_plasma_frequency_eV": 1.64, "highest_plasma_frequency_eV": 4.12, "resistivity_times_mean_free_path_along_best_axis_1e-16_ohm_m2": 10.5, "resistivity_times_mean_free_path_along_worst_axis_1e-16_ohm_m2": 51.9}, "structure": {"cell": {"a": 5.75, "b": 8.637, "c": 14.991}, "sites": [["Ti", "8f", 0.25, 0.25, 0.25], ["Ti", "8g", 0.2462, 0, 0], ["Au", "8i", 0, 0, 0.1666], ["Zn", "8i", 0, 0, 0.3369], ["Zn", "16m", 0, 0.2448, 0.4187]], "relaxed_in": "r²SCAN", "starting_structure": "a calculated one from the Alexandria database"}, "ground_state": {"method": "r²SCAN", "program": "dft", "energy_above_hull_meV_per_atom": 35, "magnetic_order": "antiferromagnetic", "kind_of_order_is_decided_in_this_method": false}, "notes_on_the_results": {"notes": ["The plasma frequency is 4.12 eV along a, 1.77 along c and 1.64 along b, with a root mean square of 2.76. On their own k-mesh, these sums have 0.42 states per eV and atom at the Fermi level.", "The resistivity times λ is 10.5 × 10⁻¹⁶ Ω m² along a, 48.4 along c and 51.9 along b, with a harmonic mean of 22.2.", "The remaining notes are on the crystal's structure and ground state.", "The magnetic order is undecided, since the lowest states are too close to rank with confidence."]}, "run_times": {"this_property": ["r²SCAN single point with band energies, 8 runs (24 atoms, 240 k-points, spin-polarised): from 61 s (bands at 45 k-points) to 4.8 min (bands at 320 k-points) on 16 vCPUs (AMD EPYC), summing to 26 min.", "BoltzTraP2, band interpolation and Boltzmann transport, 4 runs (24 atoms): from 4 s (22 bands, 45 irreducible k-points) to 7 s (22 bands, 700 irreducible k-points) on 4 vCPUs (Intel Xeon), summing to 20 s.", "Together these used 7.0 vCPU-hours."]}}